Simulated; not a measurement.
{"formula": "Cs2GeTe4", "space_group": "Pnma", "property": "effective masses", "method": {"name": "r²SCAN+rVV10 without spin–orbit coupling or phonons, as the bare bands' conductivity masses, averaged over each edge's carriers at 300 K", "program": "The DFT code and BoltzTraP2 26.3.1", "known_error": "In our tests against HSE06 with spin–orbit coupling, r²SCAN's mean masses were 8% off for the electrons of 12 semiconductors and 13% off for the holes of nine, which were mostly too light."}, "notes": ["A carrier's mass is the harmonic mean over directions.", "The distance to the next band is the least at one k-point, among the states within 0.1 eV of the edge.", "Spin–orbit coupling on its heavy atoms can change the masses markedly.", "Coordinates of k are in the reciprocal axes of the conventional cell.", "The remaining notes are on the crystal's structure and ground state.", "Without spin–orbit coupling, a narrow gap in r²SCAN+rVV10 of a compound of Sb, Te, Hg or Tl can be too wide as well as too narrow."], "caution": "The crystal's structure or ground state is in some doubt; see the notes after the results.", "structure": {"cell": {"a": 12.548, "b": 11.559, "c": 7.642}, "sites": [["Cs", "8d", 0.1447, 0.0573, 0.0965], ["Ge", "4c", 0.4381, 0.25, 0.9931], ["Te", "4c", 0.2891, 0.25, 0.7582], ["Te", "4c", 0.3817, 0.25, 0.3162], ["Te", "8d", 0.0696, 0.0767, 0.5861]], "relaxed_in": "r²SCAN+rVV10", "starting_structure": "a calculated one from the Materials Project"}, "values": {"electron_mass_mₑ": 0.55, "electron_masses_by_direction_mₑ": {"along b": 0.44, "along a": 0.47, "along c": 0.96}, "electron_density_of_states_mass_mₑ": 0.8, "effective_density_of_conduction_states_at_300_K_per_cm3": 1.8e+19, "conduction_bottom_at": "near k = (0, 0, 0.13)", "distance_to_the_next_conduction_band_eV": 0.35, "hole_mass_mₑ": 1.3, "hole_masses_by_direction_mₑ": {"along c": 0.58, "along a": 3.4, "along b": 4.1}, "hole_density_of_states_mass_mₑ": 2.3, "effective_density_of_valence_states_at_300_K_per_cm3": 8.7e+19, "valence_top_at": "Γ", "distance_to_the_next_valence_band_eV": 0.0}, "ground_state": {"method": "r²SCAN+rVV10", "program": "dft", "energy_above_hull_meV_per_atom": 0, "magnetic_order": "none"}, "notes_on_the_results": {"notes": ["The remaining notes are on the crystal's structure and ground state.", "Learned potentials relaxed some other structures of this formula and put them higher, and DFT didn't calculate them, so one may still be lower."]}, "run_times": {"this_property": ["r²SCAN+rVV10 single point with band energies, 7 runs (28 atoms, 24 k-points): from 11 s (bands at 2 k-points) to 2.2 min (bands at 320 k-points) on 16 vCPUs (AMD EPYC), summing to 8.0 min.", "BoltzTraP2, band interpolation and Boltzmann transport (28 atoms, 12 bands, 375 irreducible k-points): 7 s on 4 vCPUs (Intel Xeon).", "Together these used 2.1 vCPU-hours."]}}